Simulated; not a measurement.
{"property": "XPS core-level shifts at a defect", "host": "rutile GeO₂", "formula": "GeO2", "space_group": "P4_2/mnm", "defect": "Ga on a site of Ge next to an interstitial H", "symbol": "Ga_Ge–H_i(0)", "charge": 0, "series": ["Core-level shifts of Ga in rutile GeO₂", "Core-level shifts of the host's atoms around a guest on a site of Ge next to an interstitial H in rutile GeO₂"], "method": "Every value is calculated by DFT, and not measured, in the plane-wave PAW program VASP 6.6.1. The cell has 144 sites, on a lattice from r²SCAN in our DFT code, with one mean-value k-point, a cutoff of 410 eV, a finer grid for the density than usual and the PAW files Ga_d_GW, Ge_d_GW, H and O. The start is the lowest state of this charge in an earlier search of many sites, shapes and spins, in r²SCAN and HSE06. Its relaxation is in the meta-GGA r²SCAN, as a closed shell. That state's bonds, charges and core levels are used to choose at most three atoms, within 5.5 Å of the defect. On that structure, r²SCAN, the screened hybrid HSE06 and the GGA PBEsol give each one's binding energy as the difference of two total energies (ΔSCF), without and with a whole core hole. Its electron leaves the cell, the valence electrons relax, and the atoms and the other core electrons are held. The hole has no spin, and there is no spin–orbit coupling. Such an energy holds a constant of the PAW file, so only its shift is given, from a reference in the same supercell. Our own code aligns each cell with the perfect one by its far atoms' core levels, and takes out the potential of a charged defect's images, as Kumagai and Oba's point charges (Phys. Rev. B 89, 195205) in the crystal's calculated static permittivity. Bader charges are from critic2, with the smooth valence density summed in the whole density's basins, so they can differ from all-electron ones. The warm-ups start from neutral atoms' density, which in a charged cell draws a harmless warning from VASP's mixer (BRMIX).", "definitions": "A positive shift is to a higher binding energy. It's that between two peaks of one sample, with one Fermi level, in the limit of few defects. A defect that moves the Fermi level also moves all the peaks together, which isn't counted. A charged defect's own potential is counted, with no screening by free carriers or by a nearby defect of the other sign. The initial-state part is from the Kohn–Sham core level in the ground state, and the screening part is the rest, which is negative where the electrons screen the hole better than at the reference. The final state is the one that an SCF with a closed shell reached, and there are no satellites, widths or intensities. Few atoms lie beside a dilute defect, so a shift doesn't show that its peak could be seen. A small v is a vacancy.", "lab_check": "This method missed its lab check, whose mark was a mean miss of 25%. On 36 shifts of a host's atom with one or two known bonds changed, r²SCAN's mean miss was 0.63 eV, or 56% of the measured shifts' mean size (59% in HSE06 and 52% in PBEsol). Of the 34 that were measured at 0.3 eV or more, it gave 33 the right sign and 1 almost no shift, but it gave the smaller shift of Si–H in silicon the wrong sign. All are lines of O, C, Si, Ge or As, so no metal's line was checked, and none was measured at a lone defect in a bulk crystal. They are of the same bond at a surface, at an interface or in a film, where its strain, screening and charge differ. Our shift was too large in 13 of the 14 where our defect was charged (mostly O–H), and too small in 15 of the 22 where it was neutral. On 6 shifts between two forms of a guest, mostly in heavily doped or implanted samples, r²SCAN's mean miss was 2.55 eV (89%), with every sign right. Most of that miss is from two shifts in SiO₂ between forms of opposite charge, which it made about 2.5 times too large.", "known_error": "In our tests in r²SCAN, a cell about twice as large moved 35 shifts at 16 charged defects by a mean 0.02 eV (1.5% of their mean size) and at most 0.08, and 12 shifts at 6 neutral ones by a mean 0.04 eV (6%) and at most 0.15, at a deep defect in silicon. A cutoff of 600 eV with harder PAW files for the light elements moved 20 shifts by a mean 0.01 eV (0.7%). Like atoms' core levels in the perfect cells differ by up to 0.04 eV, and mostly by under 0.01, so a shift of under 0.1 eV means little. Searching 61 defects again, with three times the random moves, found a lower state at 7 of their 183 stable charges (4%).", "notes": ["H has no core level."], "lines": [{"line": "Ga 2p", "atom": "Ga1", "which": "the defect's own Ga", "neighbours_in_r²SCAN": "6 O at 1.88 to 2.06 Å", "Bader_charge_in_r²SCAN_e": 2.04, "against": "the line of Ga_Ge(-1) in the same crystal", "shift_eV": {"r²SCAN": 0.62, "HSE06": 0.63, "PBEsol": 0.59}, "agreement_between_methods": "The three methods agree on the sign. They span 0.04 eV, or 7% of their mean size.", "parts_in_r²SCAN_eV": {"initial_state": 0.63, "screening": -0.01}, "alignment_and_images_included_in_r²SCAN_eV": 0.29, "reference_sites_in_r²SCAN": [{"neighbours": "6 O at 1.94 to 1.96 Å", "Bader_charge_e": 2.04}]}, {"line": "O 1s", "atom": "O3", "which": "an O that is bonded to H, and is on or near a site of its own, 1.0 Å from the nearest part of the defect", "neighbours_in_r²SCAN": "1 H at 0.99 Å, 2 Ge at 1.98 to 2.01 Å and 1 Ga at 2.06 Å", "Bader_charge_in_r²SCAN_e": -1.3, "against": "the line of O in the perfect crystal", "shift_eV": {"r²SCAN": 1.69, "HSE06": 1.68, "PBEsol": 1.55}, "agreement_between_methods": "The three methods agree on the sign. They span 0.14 eV, or 9% of their mean size.", "parts_in_r²SCAN_eV": {"initial_state": 1.36, "screening": 0.33}, "alignment_and_images_included_in_r²SCAN_eV": 0.04, "reference_sites_in_r²SCAN": [{"neighbours": "3 Ge at 1.88 to 1.91 Å", "Bader_charge_e": -1.29}]}, {"line": "O 1s", "atom": "O7", "which": "of the O at and around the defect, the one with the largest negative initial-state shift, which is on or near a site of its own, 1.9 Å from the nearest part of the defect", "neighbours_in_r²SCAN": "2 Ge at 1.86 Å and 1 Ga at 1.94 Å", "Bader_charge_in_r²SCAN_e": -1.3, "against": "the line of O in the perfect crystal", "shift_eV": {"r²SCAN": -0.47, "HSE06": -0.48, "PBEsol": -0.44}, "agreement_between_methods": "The three methods agree on the sign. They span 0.04 eV, or 9% of their mean size.", "parts_in_r²SCAN_eV": {"initial_state": -0.53, "screening": 0.06}, "alignment_and_images_included_in_r²SCAN_eV": 0.04, "reference_sites_in_r²SCAN": [{"neighbours": "3 Ge at 1.88 to 1.91 Å", "Bader_charge_e": -1.29}]}], "structure_in_r²SCAN": {"shape": "One Ga lies on a 6-fold site of Ge, with 6 O at 1.88 to 2.06 Å and 1 H at 2.39 Å. One H lies between the sites, with 1 O at 0.99 Å. Those two atoms are 2.39 Å apart.", "largest_force_eV_per_Å": 0.03, "triplet_above_the_closed_shell_at_this_structure_and_k_point_eV": 3.32, "nearest_and_most_shifted_atoms": {"columns": "atom, x, y and z (Å from the defect's middle), Bader charge (e), and initial-state shift (eV; Ga 2p, Ge 2p and O 1s) from its own site in the perfect crystal, or for one of the defect's own atoms from its reference", "rows": ["Ga1 0.094 -0.925 -0.754 +2.04 +0.63", "H2 -0.094 0.925 0.754 +0.66 –", "O3 -0.730 0.171 0.786 -1.30 +1.36", "O4 0.933 -1.744 -2.227 -1.30 -0.48", "O5 0.909 -1.727 0.788 -1.29 -0.27", "O6 -1.345 -2.208 -0.693 -1.29 -0.31", "O7 -0.816 0.022 -2.181 -1.30 -0.53", "O8 0.856 2.639 0.738 -1.30 +0.19", "O9 1.439 0.519 -0.688 -1.29 -0.34", "O10 1.414 0.484 2.165 -1.30 +0.04", "Ge11 -2.293 1.428 0.734 +2.57 +0.23", "O12 -1.346 2.237 2.162 -1.29 +0.06", "O13 -1.332 2.217 -0.688 -1.29 +0.08", "Ge14 0.101 -0.916 2.216 +2.58 +0.16", "Ge15 2.322 1.349 0.722 +2.57 +0.01", "Ge16 0.042 -0.847 -3.578 +2.59 -0.23", "O17 -3.563 2.734 0.730 -1.30 +0.27"]}, "references": {"Ga_Ge(-1)": "One Ga lies on a 6-fold site of Ge, with 6 O at 1.94 to 1.96 Å."}, "primitive_cell_Å": ["0.0000 0.0000 2.8701", "4.4116 0.0000 0.0000", "0.0000 4.4116 0.0000"], "supercell_matrix": [[3, 0, 2], [-3, 2, 0], [-3, 0, 2]], "nearest_image_Å": 12.3}, "run_times": ["r²SCAN relaxation in VASP, with core levels and a triplet's single point, 2 runs (144 to 145 atoms): 596 to 1,079 s each on 16 vCPUs (AMD EPYC).", "r²SCAN relaxation of the perfect cell in VASP, with core levels (144 atoms): 446 s on 16 vCPUs (AMD EPYC).", "r²SCAN single point in VASP, and its Bader charges in critic2, 3 runs (144 to 145 atoms): 398 to 477 s each on 16 vCPUs (AMD EPYC, Intel Xeon).", "r²SCAN single points without a core hole and with each, in VASP, from a semilocal warm-up, 3 runs (144 to 145 atoms): 425 to 825 s each on 16 vCPUs (AMD EPYC, Intel Xeon).", "HSE06 single point without a core hole, in VASP, from a semilocal warm-up, 3 runs (144 to 145 atoms): 814 to 1,736 s each on 16 vCPUs (AMD EPYC, Intel Xeon).", "HSE06 single point with a core hole, in VASP, from a semilocal warm-up, 5 runs (144 to 145 atoms): 1,041 to 1,646 s each on 16 vCPUs (AMD EPYC, Intel Xeon).", "PBEsol single points without a core hole and with each, in VASP, from a semilocal warm-up, 3 runs (144 to 145 atoms): 307 to 552 s each on 16 vCPUs (AMD EPYC).", "PBEsol single point without a core hole, in VASP, from a semilocal warm-up (144 atoms): 263 s on 16 vCPUs (AMD EPYC)."]}